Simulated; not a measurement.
{"formula": "Mg4HfIn5", "space_group": "P4/mmm", "property": "plasma frequency and Fermi velocity", "method": {"name": "r²SCAN", "program": "The DFT code and BoltzTraP2 26.3.1", "known_error": "In our tests on 28 metals, its plasma frequencies missed the measured ones by 13% in the median and were mostly too high, most of all in the magnets Fe and FeSn, at 1.7 and 2.6 times the measured."}, "notes": ["BoltzTraP2 interpolated the bands from 638 irreducible k-points. The sums over the Fermi surface are at 300 K, without spin–orbit coupling. The plasma frequency is Drude's, unscreened. All electrons are taken to have one mean free path λ, which isn't calculated. Correlations that make electrons heavier are left out."], "values": {"plasma_frequency_eV": 5.87, "rms_fermi_velocity_1e5_m_per_s": 8.25, "resistivity_times_mean_free_path_1e-16_ohm_m2": 12.8, "lowest_plasma_frequency_eV": 4.65, "highest_plasma_frequency_eV": 6.4, "resistivity_times_mean_free_path_along_best_axis_1e-16_ohm_m2": 11.2, "resistivity_times_mean_free_path_along_worst_axis_1e-16_ohm_m2": 17.8}, "structure": {"cell": {"a": 3.172, "c": 22.15}, "sites": [["Mg", "2g", 0, 0, 0.198], ["Mg", "2g", 0, 0, 0.3997], ["Hf", "1a", 0, 0, 0], ["In", "1d", 0.5, 0.5, 0.5], ["In", "2h", 0.5, 0.5, 0.0989], ["In", "2h", 0.5, 0.5, 0.2992]], "relaxed_in": "r²SCAN", "starting_structure": "a calculated one from the Alexandria database"}, "ground_state": {"method": "r²SCAN", "program": "dft", "energy_above_hull_meV_per_atom": 32, "magnetic_order": "none"}, "notes_on_the_results": {"notes": ["The plasma frequency is 6.40 eV in the ab plane and 4.65 along c, with a root mean square of 5.87. On their own k-mesh, these sums have 0.43 states per eV and atom at the Fermi level.", "The resistivity times λ is 11.2 × 10⁻¹⁶ Ω m² in the ab plane and 17.8 along c, with a harmonic mean of 12.8."]}, "run_times": {"this_property": ["r²SCAN single point with band energies (10 atoms, 196 k-points, bands at 63 k-points): 20 s on 4 vCPUs (AMD EPYC).", "r²SCAN single point with band energies, 6 runs (10 atoms, 196 k-points): from 12 s (bands at 108 k-points) to 21 s (bands at 638 k-points) on 16 vCPUs (AMD EPYC), summing to 1.8 min.", "BoltzTraP2, band interpolation and Boltzmann transport, 4 runs (10 atoms): from 9 s (7 bands, 63 irreducible k-points) to 15 s (8 bands, 638 irreducible k-points) on 4 vCPUs (AMD EPYC), summing to 49 s.", "Together these used 33 vCPU-minutes."]}}